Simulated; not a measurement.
{"formula": "MgMnP2O7", "space_group": "P2_1/c", "property": "effective masses", "method": {"name": "r²SCAN+U without spin–orbit coupling or phonons, as the bare bands' conductivity masses, averaged over each edge's carriers at 300 K", "program": "The DFT code and BoltzTraP2 26.3.1"}, "notes": ["A carrier's mass is the harmonic mean over directions.", "The distance to the next band is the least at one k-point, among the states within 0.1 eV of the edge.", "The moments are held in their order, which a real crystal may have lost at 300 K. Another order, even of nearly the same energy, can halve or double a heavy mass.", "Values are capped at 50 mₑ. A heavier mass is only rough, and the interpolation's noise can make it far too light.", "These masses can depend strongly on the U, and with the same U two codes differed by a quarter in one of our tests. Real carriers in such a crystal may hop as small polarons, which are left out.", "Coordinates of k are in the reciprocal axes of the conventional cell.", "The remaining notes are on the crystal's structure and ground state.", "In our tests on oxides of divalent Mn or Ni, the gap in r²SCAN with a U was mostly too narrow, by up to 1.8 eV.", "r²SCAN+U can choose the wrong magnetic order, or give one to a crystal that really has none."], "caution": "Some of these results are doubtful; see the notes after them.", "structure": {"cell": {"a": 7.043, "b": 8.491, "c": 9.107, "beta": 112.9}, "sites": [["Mg", "4e", 0.1967, 0.0607, 0.3173], ["Mn", "4e", 0.2638, 0.0685, 0.8952], ["P", "4e", 0.0301, 0.72, 0.9663], ["P", "4e", 0.4352, 0.7355, 0.2533], ["O", "4e", 0.0114, 0.0889, 0.656], ["O", "4e", 0.0404, 0.6183, 0.3961], ["O", "4e", 0.1226, 0.2231, 0.4523], ["O", "4e", 0.25, 0.6719, 0.0953], ["O", "4e", 0.3811, 0.2377, 0.296], ["O", "4e", 0.3765, 0.6064, 0.7956], ["O", "4e", 0.4651, 0.6096, 0.3801]], "relaxed_in": "r²SCAN+U (U = 1.7 eV on Mn)", "starting_structure": "a calculated one from the Materials Project"}, "values": {"electron_mass_mₑ": 0.5, "electron_masses_by_direction_mₑ": {"at 19° from [101]": 0.49, "along b": 0.5, "at 3° from [10−1]": 0.53}, "electron_density_of_states_mass_mₑ": 0.5, "effective_density_of_conduction_states_at_300_K_per_cm3": 8.8e+18, "conduction_bottom_at": "Γ", "distance_to_the_next_conduction_band_of_its_spin_eV": 0.57, "hole_mass_mₑ": 11, "hole_masses_by_direction_mₑ": {"at 13° from the normal to the bc plane": 5.8, "at 13° from c": 12, "along b": "over 50"}, "hole_density_of_states_mass_mₑ": 9.4, "effective_density_of_valence_states_at_300_K_per_cm3": 7.3e+20, "valence_top_at": "zone-boundary point k = (0.5, 0.5, 0)", "distance_to_the_next_valence_band_of_its_spin_eV": 0.16}, "ground_state": {"method": "r²SCAN+U", "program": "dft", "energy_above_hull_meV_per_atom": 5, "magnetic_order": "antiferromagnetic"}, "notes_on_the_results": {"notes": ["Holes, whose edge lies at the zone-boundary point k = (0.5, 0.5, 0): 5.82 mₑ at 13° from the normal to the bc plane, 12.2 at 13° from c and 110 along b, with a harmonic mean of 11.4. Their density-of-states mass, with all bands and valleys, is 9.42 mₑ. At the edge's own wavevector, the next band of its spin lies 0.35 eV lower. Among the states within 0.1 eV of the edge, that vertical distance falls to about 0.16 eV.", "HSE06 puts the valence top at zone-boundary point k = (0.5, 0, 0), so the holes' masses may differ from these.", "The remaining notes are on the crystal's structure and ground state.", "The crystal lies 5 meV per atom above another structure of this formula, one from the Materials Project in space group C2."], "on_the_method": {"known_error": "We have no test on magnets or on bands as narrow as its holes', whose masses depend strongly on the functional and the U, and whose real carriers often hop as small polarons."}}, "run_times": {"this_property": ["r²SCAN+U single point with band energies, 6 runs (44 atoms, 72 k-points, spin-polarised): from 28 s (bands at 1 k-point) to 4.2 min (bands at 320 k-points) on 16 vCPUs, summing to 15 min.", "BoltzTraP2, band interpolation and Boltzmann transport (44 atoms, 10 bands, 559 irreducible k-points): 7 s on 4 vCPUs (AMD EPYC).", "Together these used 3.9 vCPU-hours."]}}